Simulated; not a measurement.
{"formula": "YSi2", "space_group": "P6/mmm", "property": "dilute substitutional solute", "of": {"solute": "Al"}, "method": {"name": "r²SCAN supercell, relaxed in a fixed cell and corrected for its strain", "program": "dft", "known_error": "In pure non-magnetic metals, plain r²SCAN missed 22 measured heats of solution by 0.13 eV on average and up to 0.5, 32 changes of volume by 0.6 Å³ and up to 3.8, with transition metals' the worst, and 18 bindings with a vacancy by 0.07 eV and up to 0.2, and all three heats at saturation were 0.3 to 0.7 eV too high; no compound was checked."}, "notes": ["One atom of Al took the place of one of Si or Y in a supercell of 48 atoms that repeats every 10.7 Å, and the atoms were relaxed in the fixed cell. Each of two unlike sites was calculated.", "No site between the atoms was calculated. Each relaxation kept its starting symmetry, so a lower form with less would have been missed. Zero-point motion and the entropy of vibrations are left out.", "Only the kinds of vacancy beside the solute were calculated, and the host's commonest may be another.", "The remaining notes are on the crystal's structure and ground state.", "A real form can lie above another if it is made at high pressure or temperature. DFT can also misrank two forms, as r²SCAN puts rutile above anatase, and hcp Co above bcc."], "values": {"replaces": "Si", "heat_of_solution_from_its_element_eV": -0.22, "chemical_potential_of_the_replaced_atom_for_that_heat_from_its_element_eV": 0.0, "heat_of_solution_at_saturation_eV": -0.15, "change_of_volume_Å3_per_solute_atom": 4.1, "strongest_binding_with_a_neighbouring_vacancy_eV": -0.23, "that_vacancy_is_of": "Si"}, "structure": {"cell": {"a": 4.066, "c": 4.002}, "sites": [["Y", "1a", 0, 0, 0], ["Si", "2d", "1/3", "2/3", 0.5]], "relaxed_in": "r²SCAN", "starting_structure": "a calculated one from the Materials Project"}, "ground_state": {"method": "r²SCAN", "program": "dft", "energy_above_hull_meV_per_atom": 96, "magnetic_order": "none"}, "notes_on_the_results": {"notes": ["Its heat of solution on Si is −0.22 eV, counted from fcc Al (space group Fm-3m), so dissolving it gives off heat. That is for the growth of the host that favours the solute most, with a chemical potential, counted from the element at 0 K, of 0.00 eV for Si, in equilibrium with solid Y₃Si₅ from our own calculations. It would be 1.85 eV on Y, in the growth that favours each. At saturation the heat on Si is −0.15 eV, with chemical potentials, counted from the elements at 0 K, of −0.07 eV for Al and 0.00 eV for Si, in equilibrium with solid YAlSi from the Materials Project. With little or no cost even then, it may dissolve far beyond the dilute limit, or form a compound that isn't listed. The host lies 96 meV per atom above its competing phases, which set the chemical potentials. Its own atoms' are on average that much higher, and one element's may be several times that, which would shift the heats.", "Relaxing moves the nearest atoms: 3 Si by 0.04 Å outwards on average. By the cell's stress and the host's bulk modulus, each atom of Al would swell the crystal by 4.1 Å³, or 22% of a mean atom's volume. No moment was put on the solute.", "Its binding energy with a vacancy of Si at 2.35 Å is −0.23 eV, so they repel. There the Al, which is on Si, moves 0.46 Å towards the empty site, which is 20% of the way. That is counted from the solute and the vacancy in cells of their own, with every cell corrected for its strain.", "The remaining notes are on the crystal's structure and ground state.", "Another structure of this formula, one from the Materials Project in space group I4_1/amd, lies 17 meV per atom below the crystal."]}, "run_times": {"this_property": ["Choice of a supercell: 3 s on 16 vCPUs (AMD EPYC).", "r²SCAN single point, 3 runs (3 atoms, 3,072 k-points): 8 to 15 s each on 4 vCPUs (AMD EPYC), summing to 38 s.", "r²SCAN single point, 4 runs (192 k-points): from 62 s (48 atoms) to 2.8 min (47 atoms) on 16 vCPUs (AMD EPYC), summing to 7.1 min.", "r²SCAN relaxation in a fixed cell, 8 runs (16 k-points): from 18 s (48 atoms, 5 steps) to 38 s (48 atoms, 4 steps) on 16 vCPUs (AMD EPYC), summing to 3.5 min.", "Together these used 2.9 vCPU-hours.", "Its runs, timed or not, include those on the perfect crystal, but not any shared ones behind its elements' energies and its competing phases."]}}